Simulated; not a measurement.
{"formula": "MgPtIn", "space_group": "P-62m", "property": "orbital make-up of the electronic states", "method": {"name": "r²SCAN, with Löwdin's projections of the states", "program": "our DFT code", "known_error": "In our tests on 61 crystals, our DFT code and VASP agreed within 0.05 eV on a centre and 1 point on a share nine times in ten, but another choice of orbitals often changes a share by 10 to 60% of itself, and typically moves a centre by 0.1 eV, or by 0.3 for an early metal's d and 0.7 for a metal's p."}, "notes": ["Our DFT code projects the states on free atoms' orbitals, made orthogonal by Löwdin's method, and our own script averages over energy, so counts and shares are approximate.", "A shell's centre is the mean energy of the middle 80% of its filled states, over all its element's atoms, and its marks are the means around their 10% and 90% points. Its count includes its share of the bonds, so a formally empty shell has one too.", "Energies are from the Fermi level, and states are counted down to −12 eV, or −17 for In 5s and In 5p. A shell may have gaps between its marks, so its centre is a mean and needn't be a level. Weight in a distant band can pull a mark far out, and the centre too.", "Densities of states are of both spins, and are converged to about 5%, except beside narrow peaks and in dips. Those at the Fermi level are averaged over about 0.1 eV, so beside a steep edge they take in its tail.", "The rest of the states lies in shells that aren't named, such as most elements' outer s, or in no orbital, as between the atoms. Most metals' empty p shells aren't projected on, so their neighbours' counts and shares take in part of that weight.", "These states are calculated without spin–orbit coupling, which would split In 5p and Pt 5d."], "caution": "The crystal's structure or ground state is in some doubt; see the notes after the results.", "structure": {"cell": {"a": 7.254, "c": 3.699}, "sites": [["Mg", "3f", 0.2631, 0, 0], ["Pt", "1b", 0, 0, 0.5], ["Pt", "2c", "1/3", "2/3", 0], ["In", "3g", 0.6101, 0, 0.5]], "relaxed_in": "r²SCAN", "starting_structure": "a calculated one from the Alexandria database"}, "values": {"filled_shells": {"Pt 5d": {"electrons_per_atom": 9.3, "centre_eV": -3.43, "lower_mark_eV": -4.6, "upper_mark_eV": -2.2}, "In 5s": {"electrons_per_atom": 1.4, "centre_eV": -5.82, "lower_mark_eV": -8.4, "upper_mark_eV": -1.2}, "In 5p": {"electrons_per_atom": 2.4, "centre_eV": -3.49, "lower_mark_eV": -6.9, "upper_mark_eV": -0.6}}, "states_at_the_fermi_level_per_eV_per_atom": 0.32, "mean_states_per_eV_per_atom_in_ranges_from_the_fermi_level": {"−1.5 to 0 eV": 0.35, "−0.3 to 0 eV": 0.33, "0 to 0.3 eV": 0.34, "0 to 1.5 eV": 0.33}, "shares_at_the_fermi_level_percent": {"In 5p": 47, "Pt 5d": 17, "In 5s": 9, "the rest": 27}, "states_at_the_fermi_level_per_eV_per_atom_of_its_element": {"Pt 5d": 0.16, "In 5s": 0.092, "In 5p": 0.46}}, "ground_state": {"method": "r²SCAN", "program": "our DFT code", "energy_above_hull_meV_per_atom": 51, "magnetic_order": "none"}, "notes_on_the_results": {"notes": ["Within 1.5 eV of the Fermi level the density of states, per eV and atom and averaged over about 0.1 eV, is highest (0.43) at −1.00 eV. Within 1.5 eV of the Fermi level it is lowest (0.25) at +0.65 eV.", "The remaining notes are on the crystal's structure and ground state.", "Another structure of this formula, one from Alexandria in space group F-43m, lies 38 meV per atom below the crystal."]}, "run_times": {"this_property": ["Our DFT code, r²SCAN single point with density of states (9 atoms, 360 k-points, 2,178-point k-mesh for the density of states): 27 s on 16 vCPUs (Intel Xeon)."]}}